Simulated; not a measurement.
{"formula": "Y4GeSe3", "space_group": "Cmmm", "property": "plasma frequency and Fermi velocity", "method": {"name": "r²SCAN", "program": "The DFT code and BoltzTraP2 26.3.1", "known_error": "In our tests on 28 metals, its plasma frequencies missed the measured ones by 13% in the median and were mostly too high, most of all in the magnets Fe and FeSn, at 1.7 and 2.6 times the measured."}, "notes": ["BoltzTraP2 interpolated the bands from 9826 irreducible k-points. The sums over the Fermi surface are at 300 K, without spin–orbit coupling. The plasma frequency is Drude's, unscreened. All electrons are taken to have one mean free path λ, which isn't calculated. Correlations that make electrons heavier are left out."], "caution": "The crystal's structure or ground state is in some doubt; see the notes after the results.", "values": {"plasma_frequency_eV": 4.35, "rms_fermi_velocity_1e5_m_per_s": 7.24, "resistivity_times_mean_free_path_1e-16_ohm_m2": 19.5, "lowest_plasma_frequency_eV": 4.26, "highest_plasma_frequency_eV": 4.4, "resistivity_times_mean_free_path_along_best_axis_1e-16_ohm_m2": 19.4, "resistivity_times_mean_free_path_along_worst_axis_1e-16_ohm_m2": 19.7}, "structure": {"cell": {"a": 8.223, "b": 11.611, "c": 4.102}, "sites": [["Y", "4g", 0.2617, 0, 0], ["Y", "4j", 0, 0.2573, 0.5], ["Ge", "2c", 0.5, 0, 0.5], ["Se", "2d", 0, 0, 0.5], ["Se", "4e", 0.25, 0.25, 0]], "relaxed_in": "r²SCAN", "starting_structure": "a calculated one from the Alexandria database"}, "ground_state": {"method": "r²SCAN", "program": "dft", "energy_above_hull_meV_per_atom": 7, "magnetic_order": "none"}, "notes_on_the_results": {"notes": ["The plasma frequency is 4.40 eV along b, 4.38 along c and 4.26 along a, with a root mean square of 4.35. On their own k-mesh, these sums have 0.34 states per eV and atom at the Fermi level.", "The resistivity times λ is 19.4 × 10⁻¹⁶ Ω m² along c, 19.5 along b and 19.7 along a, with a harmonic mean of 19.5.", "The remaining notes are on the crystal's structure and ground state.", "The crystal lies 7 meV per atom above another structure of this formula, one from Alexandria in space group I4/mmm."]}, "run_times": {"this_property": ["r²SCAN single point with band energies (8 atoms, 240 k-points, bands at 74 k-points): 14 s on 4 vCPUs (AMD EPYC).", "r²SCAN single point with band energies, 14 runs (8 atoms, 240 k-points): from 8 s (bands at 185 k-points) to 51 s (bands at 2,456 k-points) on 16 vCPUs (AMD EPYC), summing to 6.6 min.", "BoltzTraP2, band interpolation and Boltzmann transport, 4 runs (8 atoms, 4 bands): from 4 s (74 irreducible k-points) to 9 s (1,233 irreducible k-points) on 4 vCPUs (AMD EPYC), summing to 23 s.", "BoltzTraP2, band interpolation and Boltzmann transport, 2 runs (8 atoms, 4 bands): 40 s (3,456 irreducible k-points) and 5.2 min (9,826 irreducible k-points) on 32 vCPUs (Intel Xeon).", "Together these used 5.0 vCPU-hours."]}}